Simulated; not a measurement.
{"formula": "SnTe2Se6", "space_group": "C2/m", "property": "relaxed structure and formation energy", "method": {"name": "r²SCAN+rVV10", "program": "dft", "known_error": "On layered crystals in our tests, it missed measured formation enthalpies by 0.08 eV per atom and volumes by 1.9% on average. Its competing phases and elements may have used any of our builds. Put on one zero, their energies agreed within 0.13 meV per atom in nine of ten, but about one magnetic run in fifty ended in another state."}, "notes": ["A learned potential took the relaxation's first steps, and DFT finished it. No distortion of lower symmetry was looked for, except any that an order of spins or orbitals brings, so the crystal may be unstable against one.", "The values with spin–orbit coupling rest on a further run, with no atom moved. All the others leave it out.", "The hull is built from a list of measured and predicted phases of these elements, in the same method. Most of those were relaxed by a learned potential and then loosely by DFT, which in a few left the potential's cell as it was.", "A label such as Se1 counts that element's sites, in the structure's order.", "The formation energy is relative to grey Sn, trigonal Te and trigonal Se.", "Our list of phases has no other structure of this formula, so none was compared."], "caution": "Some of these results are doubtful; see the notes after them.", "structure": {"cell": {"a": 16.757, "b": 3.902, "c": 7.707, "beta": 102.26}, "sites": [["Sn", "2a", 0, 0, 0], ["Te", "4i", 0.3341, 0, 0.6674], ["Se", "4i", 0.1657, 0, 0.0696], ["Se", "4i", 0.1604, 0, 0.5912], ["Se", "4i", 0.504, 0, 0.7532]], "relaxed_in": "r²SCAN+rVV10", "before_relaxation": {"source": "a calculated one from the Alexandria database", "space_group": "C2/m", "cell": {"a": 17.669, "b": 3.947, "c": 8.145, "beta": 105.98}, "sites": [["Sn", "2a", 0, 0, 0], ["Te", "4i", 0.3339, 0, 0.6677], ["Se", "4i", 0.1614, 0, 0.0798], ["Se", "4i", 0.1659, 0, 0.5808], ["Se", "4i", 0.4997, 0, 0.762]]}}, "values": {"formation_energy_eV_per_atom": -0.143, "energy_above_hull_meV_per_atom": 14, "cohesive_energy_eV_per_atom": 2.89, "band_gap_eV": 0.35, "gap_is_direct": false, "least_direct_gap_eV": 0.77, "density_g_per_cm3": 5.72, "volume_Å3_per_atom": 27.36, "magnetic_order": "none", "formation_energy_with_spin_orbit_eV_per_atom": -0.134, "band_gap_with_spin_orbit_eV": 0.34, "least_direct_gap_with_spin_orbit_eV": 0.69, "dimensions_of_bonding": 2, "is_polar": false, "nearest_neighbours_Å": {"Sn–Se": 2.71, "Te–Se": 2.78}, "neighbours": {"Sn": "6 Se (2 at 2.71 and 4 at 2.74 Å) [SnSe₆ octahedron]", "Te": "6 Se at 2.78 to 2.85 Å [TeSe₆ octahedron]", "Se1": "1 Sn at 2.71 Å and 2 Te at 2.81 Å", "Se2": "3 Te (2 at 2.80 and 1 at 2.85 Å)", "Se3": "2 Sn at 2.74 Å and 1 Te at 2.78 Å"}, "shortest_distances_of_other_pairs_Å": {"Sn–Sn": 3.9}, "lowest_mixture_of_other_formulas": [{"formula": "TeSe2", "space_group": "C2", "share_of_atoms": 0.667, "formation_energy_eV_per_atom": -0.014, "structure_is_from": "the Materials Project"}, {"formula": "SnSe2", "space_group": "P-3m1", "share_of_atoms": 0.333, "formation_energy_eV_per_atom": -0.443, "structure_is_from": "the Materials Project"}], "energy_above_that_mixture_meV_per_atom": 14}, "notes_on_the_results": {"notes": ["With a gap as narrow as this crystal's, r²SCAN+rVV10 can put the wrong valley lowest, as it does in Ge.", "Through its 6 Se, Sn shares edges with 2 Sn and 4 Te. Through its 6 Se, Te shares edges with 2 Sn and 4 Te.", "The strongest bonds, judged by their lengths, form layers, and the shortest contact between those is Se–Se at 3.67 Å.", "No moments survive from a start with parallel spins.", "The band gap is indirect, from the zone-boundary point k = (1, 0, 0) to Γ. The least direct gap lies at a point near k = (0.37, 0, 0.4). Here k is in the reciprocal axes of the conventional cell.", "In r²SCAN+rVV10, a gap as narrow as this crystal's is often half the real one, or less."]}, "run_times": {"relaxation_and_ground_state": ["The learned potential PET-MAD, first guess at the structure, which DFT may not use (9 atoms): 18 s on 4 vCPUs (AMD EPYC).", "r²SCAN+rVV10 single point, 4 runs (9 atoms): from 11 s (60 k-points, light settings) to 20 s (36 k-points, spin-polarised) on 4 vCPUs (AMD EPYC), summing to 62 s.", "r²SCAN+rVV10 relaxation, 2 runs (9 atoms): 8 s (160 k-points, 2 steps) and 19 s (80 k-points, 8 steps) on 16 vCPUs (AMD EPYC).", "r²SCAN+rVV10 single point with band energies, 2 runs (9 atoms, 96 k-points): 8 s (bands at 40 k-points) and 11 s (bands at 168 k-points) on 16 vCPUs (AMD EPYC).", "r²SCAN+rVV10 single point with band energies, 2 runs (9 atoms, 96 k-points, bands at 15 k-points): 15 to 17 s each on 4 vCPUs (AMD EPYC).", "r²SCAN+rVV10+SOC single point with band energies (9 atoms, 60 k-points, bands at 13 k-points): 13 s on 16 vCPUs (AMD EPYC).", "Together these used 23 vCPU-minutes."]}}